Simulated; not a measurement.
{"material": "amorphous In₈₈Ge₁₂ oxide", "family": "amorphous oxide semiconductors", "design": {"base": "In", "second": "Ge", "second_percent": 12, "third": null, "third_percent": 0, "fourth": null, "fourth_percent": 0}, "nominal_atomic_percent": {"Ge": 4.69, "In": 34.38, "O": 60.94}, "method": "One cell of this glass, which learned potentials quenched from the melt and DFT then relaxed. One cell's values scatter about the glass's. Springs kept the hot anions from pairing. So fast a quench leaves more disorder than a real glass has, and the composition may really crystallise or unmix. VASP then calculated the cells in r²SCAN+rVV10 at one k-point, without spin. A cell counts as relaxed if no force is over 0.15 eV/Å. A learned potential proposes how the ions follow a strain or a field, and directions in which it slides are pinned. That can leave one cell's modulus a fifth too high. The moduli are Voigt's averages, an upper bound. Neighbours are counted within 1.32 times the cation's usual distance to its three nearest anions, and their means are over the cations. The mean bond length averages each kind of bond's median. The formation energy is from the elements' crystals and molecules, whose runs had their own cutoff and k-meshes, with no correction. The electrons' responses are plain r²SCAN's. ε∞ is from our DFT code, by perturbation theory on a 3×3×3 mesh, with the cells as VASP had relaxed them. The ions' part of κ is VASP's, with Born charges from a finite field at one k-point. The spectrum is VASP's, of independent electrons on a 3×3×3 mesh, with the empty bands raised by HSE06's shift. Tauc's line is fitted where α is 30,000 to 200,000 per cm, and no gap is given where it ends well below the cells' lowest transitions. The index is at 633 nm, from our DFT code's ε∞, with that spectrum's dispersion.", "check_against_measurements": {"summary": "Against measurements on dense films and bulk glasses of oxides and oxynitrides, this method's mean error, and its root-mean-square error in a change, were: density 1% low and 5% (45 cases); Young's modulus 18% low and 21% (29 cases); index 1% high and 3% (34 cases); dielectric constant κ 3% low and 37% (76 cases); Tauc gap 13% low and 23% (31 cases, and 1 with no value). Over amorphous materials of all sorts, they were 1% high and 2% for 50 bond lengths, and 1% high and 13% for 53 coordination numbers. No formation energy or thermal conductivity was compared. Those cases had ε∞ from VASP's finite field at one k-point, so the index and κ with our DFT code's ε∞ haven't been compared with measurements.", "properties": {"density": {"bar": "met", "least_change_taken_as_resolved": "12%"}, "Young's modulus": {"bar": "missed, with an error in a change of 21% (23% among films), against a bar of 11% and 64% for predicting no change", "least_change_taken_as_resolved": "26%"}, "refractive index": {"bar": "missed, with an error in a change of 4.1% among films, against a bar of 3.5% and 19% for predicting no change", "least_change_taken_as_resolved": "7%"}, "dielectric constant κ": {"bar": "missed, with an error in a change of 37% (45% among films), against a bar of 15% and 90% for predicting no change", "least_change_taken_as_resolved": "57%"}, "mean bond length": {"bar": "missed, with an error in a change of 2.7% among films, against a bar of 2% and 22% for predicting no change", "least_change_taken_as_resolved": "4%"}, "mean coordination number": {"bar": "missed, with an error in a change of 13% (15% among films), against a bar of 10% and 69% for predicting no change", "least_change_taken_as_resolved": "17%"}}}, "atoms_in_the_cell": {"Ge": 5, "In": 34, "O": 61}, "density_g_per_cm3": 6.533, "youngs_modulus_gpa": 109.208, "mean_coordination": 5.385, "mean_bond_length_angstrom": 2.114, "formation_energy_ev_per_atom": -1.791, "static_dielectric_constant": 14.502, "refractive_index": 2.135, "bulk_modulus_gpa": 105.434, "shear_modulus_gpa": 41.137, "electronic_dielectric_constant": 4.294, "hse06_gap_between_levels_at_gamma_ev": 2.21, "failures": [], "structure_from_the_learned_potential": {"cubic_cell_side_angstrom": 11.023, "positions_angstrom": {"Ge": [[4.061, 4.237, 4.196], [0.962, 2.741, 1.014], [8.54, 8.198, 5.605], [0.988, 9.149, 9.34], [5.433, 8.152, 9.501]], "In": [[7.505, 10.768, 2.908], [10.474, 2.858, 8.842], [1.598, 4.933, 7.547], [4.329, 9.208, 1.501], [9.622, 4.878, 6.085], [8.289, 5.613, 2.948], [6.555, 10.52, 7.121], [3.895, 10.836, 4.898], [7.23, 2.572, 1.042], [9.703, 0.346, 5.841], [0.222, 7.936, 1.949], [9.028, 8.121, 8.724], [1.355, 2.218, 5.459], [4.277, 2.207, 6.989], [10.986, 5.659, 10.593], [2.906, 7.664, 3.812], [6.766, 2.539, 4.467], [1.75, 0.747, 8.328], [7.565, 2.539, 7.709], [0.512, 8.047, 5.98], [5.077, 0.554, 9.968], [5.264, 5.577, 6.881], [3.299, 3.616, 9.8], [5.306, 5.414, 1.389], [9.697, 2.424, 3.228], [7.604, 5.087, 9.723], [2.777, 6.668, 0.1], [9.998, 10.867, 0.34], [1.163, 10.845, 2.805], [4.176, 1.74, 1.814], [3.451, 8.351, 6.96], [0.848, 5.145, 3.557], [7.873, 8.017, 0.788], [6.027, 7.826, 4.122]], "O": [[9.712, 6.965, 6.399], [7.765, 6.769, 4.794], [11.006, 1.44, 7.139], [10.912, 8.678, 8.062], [8.344, 3.219, 5.912], [7.729, 8.591, 7.18], [3.783, 4.206, 7.665], [5.451, 2.308, 0.059], [0.763, 4.214, 5.656], [8.741, 1.16, 1.443], [8.43, 1.048, 4.265], [6.126, 1.358, 2.683], [2.092, 9.032, 2.236], [4.088, 8.299, 10.598], [6.623, 9.478, 1.553], [6.828, 4.666, 7.895], [1.052, 5.995, 1.383], [10.368, 9.827, 2.14], [10.466, 4.75, 8.005], [9.23, 6.392, 9.883], [9.95, 9.332, 5.364], [1.501, 2.939, 8.646], [6.804, 7.244, 10.125], [2.28, 9.138, 5.295], [2.441, 9.633, 8.476], [4.811, 9.801, 6.446], [3.911, 7.035, 1.92], [3.534, 1.58, 9.041], [2.654, 2.938, 0.711], [9.383, 6.919, 1.691], [3.292, 2.973, 5.082], [9.853, 4.731, 3.976], [0.583, 1.045, 1.146], [5.95, 9.805, 9.169], [0.975, 7.992, 10.655], [6.618, 6.742, 2.351], [5.597, 4.374, 5.084], [8.306, 0.521, 7.326], [2.941, 0.812, 3.318], [0.729, 7.209, 3.949], [4.006, 11.021, 0.635], [0.09, 1.046, 4.287], [5.533, 1.237, 5.537], [5.917, 1.417, 8.169], [1.962, 6.858, 6.9], [10.832, 3.525, 10.966], [4.549, 9.212, 3.585], [2.878, 5.482, 3.946], [4.819, 7.246, 8.151], [7.197, 4.659, 0.65], [8.5, 2.979, 9.517], [4.681, 3.773, 2.604], [4.592, 7.024, 5.427], [7.868, 3.499, 2.902], [0.429, 10.799, 9.77], [4.312, 5.246, 10.647], [8.976, 9.271, 10.49], [1.819, 5.435, 9.66], [7.403, 9.368, 4.622], [0.574, 3.239, 2.661], [2.673, 0.881, 6.426]]}}, "structure_relaxed_by_dft": {"cubic_cell_side_angstrom": 11.005, "positions_angstrom": {"Ge": [[4.058, 4.238, 4.186], [0.97, 2.726, 1.014], [8.516, 8.174, 5.596], [0.992, 9.134, 9.325], [5.418, 8.138, 9.482]], "In": [[7.501, 10.745, 2.895], [10.458, 2.83, 8.834], [1.597, 4.923, 7.544], [4.315, 9.202, 1.494], [9.601, 4.862, 6.089], [8.272, 5.599, 2.951], [6.543, 10.5, 7.097], [3.885, 10.825, 4.89], [7.229, 2.572, 1.015], [9.687, 0.344, 5.832], [0.212, 7.919, 1.947], [9.002, 8.126, 8.715], [1.356, 2.219, 5.446], [4.278, 2.21, 6.98], [10.968, 5.64, 10.561], [2.895, 7.655, 3.802], [6.755, 2.529, 4.452], [1.754, 0.747, 8.313], [7.558, 2.528, 7.702], [0.504, 8.036, 5.969], [5.075, 0.555, 9.95], [5.276, 5.574, 6.858], [3.321, 3.61, 9.781], [5.307, 5.406, 1.381], [9.679, 2.42, 3.226], [7.602, 5.084, 9.701], [2.774, 6.657, 0.109], [9.986, 10.851, 0.343], [1.151, 10.813, 2.824], [4.172, 1.736, 1.815], [3.444, 8.329, 6.935], [0.837, 5.136, 3.549], [7.859, 7.998, 0.789], [6.006, 7.821, 4.1]], "O": [[9.694, 6.944, 6.389], [7.727, 6.739, 4.798], [10.987, 1.438, 7.132], [10.891, 8.659, 8.048], [8.337, 3.197, 5.901], [7.7, 8.572, 7.17], [3.798, 4.208, 7.652], [5.437, 2.321, 0.048], [0.758, 4.213, 5.654], [8.738, 1.168, 1.438], [8.412, 1.041, 4.259], [6.112, 1.347, 2.674], [2.079, 9.016, 2.222], [4.064, 8.293, 10.573], [6.604, 9.462, 1.546], [6.848, 4.666, 7.863], [1.047, 5.971, 1.386], [10.325, 9.808, 2.149], [10.436, 4.735, 8.022], [9.214, 6.403, 9.881], [9.927, 9.317, 5.354], [1.51, 2.942, 8.629], [6.784, 7.223, 10.114], [2.261, 9.142, 5.278], [2.446, 9.614, 8.456], [4.803, 9.774, 6.427], [3.915, 7.028, 1.919], [3.532, 1.578, 9.03], [2.662, 2.938, 0.709], [9.365, 6.908, 1.707], [3.289, 2.974, 5.078], [9.831, 4.708, 3.973], [0.598, 1.025, 1.149], [5.942, 9.792, 9.149], [0.966, 7.981, 10.649], [6.612, 6.736, 2.343], [5.6, 4.363, 5.075], [8.3, 0.512, 7.325], [2.922, 0.822, 3.317], [0.719, 7.199, 3.946], [3.995, 0.007, 0.629], [0.087, 1.043, 4.282], [5.532, 1.229, 5.533], [5.913, 1.41, 8.157], [1.952, 6.847, 6.893], [10.814, 3.505, 10.946], [4.536, 9.219, 3.576], [2.866, 5.474, 3.928], [4.814, 7.227, 8.127], [7.199, 4.661, 0.646], [8.477, 2.962, 9.523], [4.678, 3.766, 2.594], [4.574, 7.005, 5.401], [7.845, 3.493, 2.885], [0.426, 10.788, 9.75], [4.322, 5.244, 10.619], [8.942, 9.274, 10.475], [1.824, 5.432, 9.647], [7.388, 9.351, 4.608], [0.583, 3.225, 2.664], [2.673, 0.882, 6.414]]}}, "run_times": ["melt and quench on the learned potential PET-MAD-S 1.6, 3 runs (100 atoms): 2,485 to 2,764 s each on 16 vCPUs (Intel Xeon).", "r²SCAN response to a field in our DFT code, 4 runs (97 to 100 atoms): 27 to 32 s each on one H100."]}